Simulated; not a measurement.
{"formula": "Eu3Sc2O7", "space_group": "Cmc2_1", "property": "orbital make-up of the electronic states", "method": {"name": "r²SCAN, with Löwdin's projections of the states", "program": "our DFT code", "known_error": "In our tests on 61 crystals, our DFT code and VASP agreed within 0.05 eV on a centre and 1 point on a share nine times in ten, but another choice of orbitals often changes a share by 10 to 60% of itself, and typically moves a centre by 0.1 eV, or by 0.3 for an early metal's d and 0.7 for a metal's p."}, "notes": ["Our DFT code projects the states on free atoms' orbitals, made orthogonal by Löwdin's method, and our own script averages over energy, so counts and shares are approximate.", "A shell's centre is the mean energy of the middle 80% of its filled states, over all its element's atoms, and its marks are the means around their 10% and 90% points. Its count includes its share of the bonds, so a formally empty shell has one too.", "What a shell has below the lowest energy that is counted, as in the 2s bands of N, O and F, is left out, so its count can be short.", "Energies are from the Fermi level, and states are counted down to −12 eV. A shell may have gaps between its marks, so its centre is a mean and needn't be a level. Weight in a distant band can pull a mark far out, and the centre too.", "Densities of states are of both spins, and are converged to about 5%, except beside narrow peaks and in dips. Those at the Fermi level are averaged over about 0.1 eV, so beside a steep edge they take in its tail.", "The rest of the states lies in shells that aren't named, such as most elements' outer s, or in no orbital, as between the atoms. Most metals' empty p shells aren't projected on, so their neighbours' counts and shares take in part of that weight.", "The d shells of Eu and Sc are wide enough to take in part of the neighbours' states, so their weight in the filled states and at the Fermi level can be too high.", "These states are calculated without spin–orbit coupling, which would split Eu 4f.", "The remaining notes are on the crystal's structure and ground state.", "r²SCAN can make the volume of a compound of divalent Eu 5% too small. It also binds trivalent Eu too weakly, by about 0.6 eV for each Eu atom beyond its usual error, in our test against measurement.", "r²SCAN can choose the wrong magnetic order in a metal."], "caution": "The crystal's structure or ground state is in some doubt; see the notes after the results.", "structure": {"cell": {"a": 19.99, "b": 5.652, "c": 5.785}, "sites": [["Eu", "4a", 0, 0.2371, 0], ["Eu", "8b", 0.1878, 0.2398, 0.103], ["Sc", "8b", 0.0985, 0.2566, 0.5523], ["O", "4a", 0, 0.3564, 0.5903], ["O", "8b", 0.0808, 0.0509, 0.2479], ["O", "8b", 0.1215, 0.4513, 0.8477], ["O", "8b", 0.204, 0.1562, 0.51]], "relaxed_in": "r²SCAN", "starting_structure": "a guess, made by putting other elements into another crystal's structure, and relaxing or resizing it with learned potentials"}, "values": {"filled_shells": {"Eu 5d": {"electrons_per_atom": 1.1, "centre_eV": -3.74, "lower_mark_eV": -4.7, "upper_mark_eV": -2.5}, "Eu 4f": {"electrons_per_atom": 6.4, "centre_eV": -0.93, "lower_mark_eV": -1.7, "upper_mark_eV": -0.5}, "Sc 3d": {"electrons_per_atom": 1.2, "centre_eV": -3.88, "lower_mark_eV": -4.7, "upper_mark_eV": -2.7}, "O 2p": {"electrons_per_atom": 4.9, "centre_eV": -3.29, "lower_mark_eV": -4.5, "upper_mark_eV": -2.2}}, "states_at_the_fermi_level_per_eV_per_atom": 0.98, "mean_states_per_eV_per_atom_in_ranges_from_the_fermi_level": {"−1.5 to 0 eV": 1.06, "−0.3 to 0 eV": 0.29, "0 to 0.3 eV": 0.54, "0 to 1.5 eV": 0.11}, "shares_at_the_fermi_level_percent": {"Eu 4f": 93, "O 2p": 5, "Eu 5d": 1, "the rest": 1}, "states_at_the_fermi_level_per_eV_per_atom_of_its_element": {"Eu 5d": 0.023, "Eu 4f": 3.63, "Sc 3d": 0.022, "O 2p": 0.088}}, "ground_state": {"method": "r²SCAN", "program": "our DFT code", "energy_above_hull_meV_per_atom": 0, "magnetic_order": "ferrimagnetic", "kind_of_order_is_decided_in_this_method": false}, "notes_on_the_results": {"notes": ["Within 1.5 eV of the Fermi level the density of states, per eV and atom and averaged over about 0.1 eV, is highest (2.34) at −0.65 eV. It stays above half of that from −0.83 to −0.53 eV. Within 1.5 eV of the Fermi level it is lowest (0.000) at the upper end of that range.", "The remaining notes are on the crystal's structure and ground state.", "Its Eu has a moment of about 6 μB, which marks it as trivalent, or nearly so. The real trivalent ion has no moment in its ground state, since its orbital moment, which is left out here, cancels its spin. r²SCAN also puts its one empty majority-spin 4f level at or just above the Fermi level, which closes any real gap or makes it far too narrow.", "The magnetic order is undecided, since the lowest states are too close to rank with confidence.", "The ground state's Fermi level lies less than 0.1 eV above a gap of about 0.4 eV, with 2 electrons between them for every 24 atoms. r²SCAN puts europium's filled 4f states too high, which often closes a gap, and then makes its magnetic order unreliable. In that functional the crystal's electrons nearly fill whole bands, so the real one may well be a semiconductor."]}, "run_times": {"this_property": ["Our DFT code, r²SCAN single point with density of states (24 atoms, 294 k-points, 12×12×12 k-mesh for the density of states, spin-polarised): 19 min on 16 vCPUs (Intel Xeon)."]}}